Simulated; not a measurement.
{"subject": "Segregation of F to the coincidence interface of Cu(111) with Ta-terminated rock-salt TaN(111)", "series": ["Guests at the coincidence interface of Cu(111) with Ta-terminated rock-salt TaN(111), in which the guest changes", "F at the interfaces of Cu (fcc), in which the other material or the faces that meet changes"], "method": "Plane-wave PAW r²SCAN, at a cutoff of 570 eV, with no spin–orbit coupling, zero-point energy or entropy. The periodic cell has 154 sites and one guest for every 0.72 nm² of the interface, 9.1 Å from its images. Its size is fixed, and its second interface, whose atoms are held, is 14.6 Å away across the Cu. The learned potential PET-MAD proposed forms at the interface from 100 starts. r²SCAN relaxed 9 of those forms, mostly the likeliest to be lowest. The perfect crystal, in a cell of 108 sites, was searched likewise. The starts had the guest both on sites and in holes, and an atom that it replaces goes to the perfect crystal. A guest beside a vacancy wasn't tried, and a large one may lie lower there. Nor was it tried on the sites of the TaN or inside that, where it may lie lower. Relaxations ran to 0.015 eV/Å, looser than the program's default, on 6 k-points with a Gaussian smearing of 0.25 eV. Each energy is a single point on 33 k-points, at a smearing of 0.15 eV, with a search for lower electronic states, extrapolated to no smearing. In those the program solves a few k-points and interpolates to the rest, which isn't its default, and the search's trials take a coarser mesh. The other cells' meshes are about as dense. The other methods are such single points on r²SCAN's lowest structures, scaled to their own volume of Cu: PBEsol (510 eV, lengths × 0.9964) and RPBE (510 eV, lengths × 1.0269). Neighbours are an element's atoms up to 1.25 times as far as its nearest. A segregation energy is a form's energy less that of the guest's lowest form in the perfect crystal, so a negative one means that the interface binds it. Whether the guest would dissolve or precipitate isn't tested.", "known_errors": "In our tests on 6 cases at interfaces, twice the area moved the lowest segregation energy by 0.04 eV on average (8% of the mean size, and at most 0.11 eV), and the change in the work of separation by 0.07 eV on average (8% of the mean size, and at most 0.18 eV). Harder searches on other potentials found a form over 0.05 eV lower, in the bulk or at the interface, in none of 20 random cases, and on the faces in 4 of 20. None of those tests had a compound wire or SiO2. ", "lab_check": "Too few measurements could be compared to pass or fail our segregation energies at interfaces. Against the only one, a loosely measured enthalpy at Al's interface with Al₂O₃, r²SCAN bound the guest too weakly, by 57% of the measured size.", "clean_interface": {"method": "r²SCAN", "surface_cells_of_wire_and_partner": [13, 9], "angle_between_their_shortest_lattice_vectors_deg": 13.9, "wire_strain_percent": 0, "partner_principal_strains_percent": [-2.3, -2.3], "wire_thickness_A": 14.6, "partner_thickness_A": 10.1, "wire_atoms_in_a_full_layer": 13, "wire_atoms_added_at_the_interface": 0, "wires_outer_layers": [{"atoms": 13, "spacing_from_the_partners_first_layer_A": 2.23}], "pairs_across_the_interface": {"Cu-N": {"shortest_A": 3.46}, "Cu-Ta": {"shortest_A": 2.46, "within_3.62_A": {"pairs_per_nm2": 52.8, "mean_A": 2.85}}}, "work_of_separation_J_m2": 4.08, "work_of_parting_one_layer_within_the_wire_J_m2": 2.9, "partner": "Every layer of it has distorted, by 0.15 to 0.3 Å.", "found_by": "learned potentials' searches over translations and the number of the wire's atoms, with the lowest forms relaxed in r²SCAN. The orientation and termination were chosen, and the interface was kept sharp."}, "in_the_perfect_crystal": [{"form": "in place of Cu", "r²SCAN": {"site_without_the_guest": {"neighbours": "12 Cu at a mean 2.53 Å", "Voronoi_volume_A3": 11.4}, "guest_off_that_site_A": 0.41, "guest_to_neighbours_A": {"Cu": [2.27, 2.3, 2.31, 2.34, 2.56, 2.56, 2.62, 2.62, 2.81, 2.83, 2.84]}, "guest_Voronoi_volume_A3": 11.7, "largest_move_of_the_host_A": 0.05, "guest_Bader_charge_e": -0.75}}, {"form": "interstitial", "r²SCAN": {"nearest_site_of_the_clean_cell_A": 1.54, "guest_to_neighbours_A": {"Cu": [1.92, 1.92, 1.93, 1.93]}, "guest_Voronoi_volume_A3": 9.8, "largest_move_of_the_host_A": 0.38, "guest_Bader_charge_e": -0.76, "above_the_lowest_eV": 0.9}}], "at_the_interface": [{"form": "interstitial, 0.4 Å from the plane, towards the TaN", "such_places_per_nm2": 1.39, "r²SCAN": {"nearest_site_of_the_clean_cell_A": 1.7, "guest_to_neighbours_A": {"Ta": [2.12, 2.13, 2.14], "Cu": [2.26, 2.42, 2.48], "N": [2.48, 2.51, 2.62]}, "guest_Voronoi_volume_A3": 10.7, "largest_move_of_the_host_A": 0.65, "guest_Bader_charge_e": -0.83, "segregation_energy_eV": -1.49}}, {"form": "interstitial, 0.4 Å from the plane, towards the TaN", "such_places_per_nm2": 1.39, "r²SCAN": {"nearest_site_of_the_clean_cell_A": 1.66, "guest_to_neighbours_A": {"Ta": [2.12, 2.13, 2.13], "Cu": [2.24, 2.47, 2.47], "N": [2.48, 2.51, 2.61]}, "guest_Voronoi_volume_A3": 10.7, "largest_move_of_the_host_A": 0.69, "guest_Bader_charge_e": -0.83, "segregation_energy_eV": -1.46}}, {"form": "in place of Cu, 1.6 Å from the plane (the tightest site)", "such_places_per_nm2": 1.39, "r²SCAN": {"site_without_the_guest": {"neighbours": "9 Cu at a mean 2.43 Å and 1 Ta at a mean 2.46 Å", "Voronoi_volume_A3": 11.0}, "guest_to_neighbours_A": {"Ta": [2.01], "Cu": [2.48, 2.49, 2.49, 2.5, 2.51, 2.51, 2.51, 2.53, 2.54]}, "guest_Voronoi_volume_A3": 11.0, "largest_move_of_the_host_A": 0.16, "guest_Bader_charge_e": -0.79, "segregation_energy_eV": -1.38}}, {"form": "interstitial, 0.4 Å from the plane, towards the TaN", "such_places_per_nm2": 1.39, "r²SCAN": {"nearest_site_of_the_clean_cell_A": 1.67, "guest_to_neighbours_A": {"Ta": [2.11, 2.12, 2.13], "Cu": [2.27, 2.46, 2.46], "N": [2.52, 2.54, 2.54]}, "guest_Voronoi_volume_A3": 10.7, "largest_move_of_the_host_A": 0.63, "guest_Bader_charge_e": -0.83, "segregation_energy_eV": -1.3}}, {"form": "in place of Cu, 0.2 Å from the plane, towards the TaN (the roomiest site)", "such_places_per_nm2": 1.39, "r²SCAN": {"site_without_the_guest": {"neighbours": "9 Cu at a mean 2.58 Å and 3 Ta at a mean 2.81 Å", "Voronoi_volume_A3": 12.8}, "guest_off_that_site_A": 1.27, "guest_to_neighbours_A": {"Ta": [2.12, 2.13, 2.19], "Cu": [2.58, 2.74, 2.9, 2.99, 3.02], "N": [2.62, 2.63, 2.82]}, "guest_Voronoi_volume_A3": 13.2, "largest_move_of_the_host_A": 0.18, "guest_Bader_charge_e": -0.82, "segregation_energy_eV": -1.06}}, {"form": "in place of Cu, 0.2 Å from the plane", "such_places_per_nm2": 1.39, "r²SCAN": {"site_without_the_guest": {"neighbours": "9 Cu at a mean 2.57 Å and 3 Ta at a mean 2.84 Å", "Voronoi_volume_A3": 12.5}, "guest_off_that_site_A": 1.05, "guest_to_neighbours_A": {"Ta": [2.11, 2.14, 2.31], "Cu": [2.45, 2.45, 2.61, 2.89], "N": [2.55]}, "guest_Voronoi_volume_A3": 12.4, "largest_move_of_the_host_A": 0.17, "guest_Bader_charge_e": -0.8, "segregation_energy_eV": -1.06}}], "lowest_form": {"segregation_energy_eV": {"r²SCAN": -1.49, "PBEsol": -1.41, "RPBE": -1.47}, "agreement": "The methods agree on the sign. In r²SCAN, PBEsol and RPBE the interface binds the guest. They span 0.08 eV, or 5% of the largest."}, "cohesion": {"method": "The cell is parted between its two materials by 13 Å of vacuum, with a dipole correction, and relaxed. The change in the work of separation is the guest's energy on the faces less that in its lowest form at the interface (Rice and Wang's measure), so a positive one strengthens it and a negative one embrittles it. This is ideal brittle parting, with no plasticity, and it matters only as far as the guest gathers there. r²SCAN relaxed 7 of the potential's forms on the faces. The two materials stay joined at the cell's second interface.", "lab_check": "This sort missed its lab check, of the sign of a guest's effect on adhesion. With the guest in the lowest form that counted on either face, r²SCAN (in some cases r²SCAN+rVV10) had the right sign in 12 of 13 cases where it lowers a measured adhesion, and in 6 of 11 where it raises one (3 of 11 before we found values on oxides' faces unsound, and stopped counting them). With the guest kept on the wire's face those were 9 of 13 and 9 of 11. Most of the measurements are loose, and a bare face can be far more reactive than a real one.", "doubts": ["Some of these results are doubtful; see the notes after them."], "with_the_guest_on_the_face_of_the_wire": {"form": "added, 1.4 Å beyond the outermost plane of the face of Cu", "r²SCAN": {"guest_to_neighbours_A": {"Cu": [2.05, 2.06, 2.06]}, "largest_move_of_the_host_A": 0.1, "guest_Bader_charge_e": -0.72, "change_in_work_function_eV": 0.19, "segregation_energy_eV": -2.43}, "change_in_work_of_separation_eV_per_guest": {"r²SCAN": -0.93, "PBEsol": -1.08, "RPBE": -0.75}, "at_this_coverage": {"r²SCAN": {"J_m2": -0.21, "percent_of_the_clean_work": -5.1}}, "agreement": "The methods agree on the sign. In r²SCAN, PBEsol and RPBE it lowers the work of this parting, which isn't the easiest. They span 0.33 eV, or 31% of the largest."}, "with_the_guest_on_the_face_of_the_other_material": {"form": "added, 1.1 Å beyond the outermost plane of the face of TaN", "r²SCAN": {"guest_to_neighbours_A": {"Ta": [2.24, 2.24, 2.26], "N": [2.75, 2.76, 2.99]}, "largest_move_of_the_host_A": 0.23, "guest_Bader_charge_e": -0.82, "change_in_work_function_eV": -0.17, "segregation_energy_eV": -4.38}, "change_in_work_of_separation_eV_per_guest": {"r²SCAN": -2.89, "PBEsol": -3.04, "RPBE": -2.67}, "at_this_coverage": {"r²SCAN": {"J_m2": -0.64, "percent_of_the_clean_work": -15.8}}, "agreement": "The methods agree on the sign. In r²SCAN, PBEsol and RPBE it lowers the work of separation of the interface. They span 0.37 eV, or 12% of the largest."}, "notes_on_the_results": {"doubts": ["The clean Cu parts more easily within itself, so this isn't where the joint would break, and its own atoms may also gain by staying on the other face."]}}, "structure": {"about": "The lowest form at the interface, relaxed in r²SCAN, in Å, from the guest outwards. The interface is normal to z.", "cell": [[8.849, 2.19, 0.0], [-6.321, 6.569, 0.0], [-0.134, -0.083, 24.787]], "atoms": "F 0.00 0.00 0.00; Ta 1.94 -0.47 0.71; Ta -0.46 1.98 0.64; Ta -1.42 -1.38 0.81; Cu 1.05 -0.74 -1.86; Cu -1.62 -0.51 -1.72; Cu -0.10 1.59 -1.90; N 0.46 -1.57 1.86; N -1.59 0.53 1.87; N 1.22 1.23 1.95; Cu 2.36 1.36 -1.54; Cu -0.33 -2.81 -1.42; Ta -0.01 -0.03 3.33; Cu -2.56 1.78 -1.47; Ta -3.39 0.95 0.81; Ta 0.85 -3.41 0.88; Ta 2.58 2.46 0.78; Cu -0.23 0.10 -3.77; Cu 2.25 -2.79 -1.39; Cu 3.61 -0.74 -1.42; Cu 1.27 3.58 -1.46; Cu -2.75 -2.69 -1.40; N -0.86 3.42 2.11; N 3.41 -1.00 2.14; N -2.60 -2.50 2.23; Cu -4.02 -0.52 -1.41; Cu 2.35 0.10 -3.69; Cu -1.46 -2.06 -3.60; Cu 1.05 -2.15 -3.71; Ta -0.72 -2.85 3.31; Ta -2.81 -0.62 3.40; Ta 2.77 0.63 3.44; Ta -2.04 2.06 3.41; Ta 0.72 2.75 3.48; Ta 1.99 -2.21 3.38; Cu 1.14 2.33 -3.74; Cu -2.79 0.20 -3.66; Cu -1.47 2.36 -3.69; Ta 3.80 -2.63 0.75; Ta 4.65 0.26 0.81; N -3.64 2.72 2.06; N -1.25 -1.37 4.76; N 1.57 -0.63 4.86; N -0.51 1.52 4.91; N -4.67 -0.31 2.20; Cu 3.60 -2.09 -3.52; Cu -5.16 1.60 -1.38; N 2.61 2.45 4.54; Cu -4.00 2.33 -3.55; Cu -0.22 -1.33 -5.74; Cu 1.05 0.87 -5.74; N -3.52 0.98 4.70; N 0.79 -3.51 4.77; Cu 4.85 0.15 -3.51; Cu -1.51 0.89 -5.73; Cu 5.13 -2.78 -1.46; Ta -5.02 1.53 3.23; Ta 1.31 1.23 5.96; Ta -1.87 0.32 5.96; Cu 2.31 -1.33 -5.70; Ta 4.99 -1.57 3.51; Cu -5.26 0.15 -3.55; Cu -2.75 -1.31 -5.63; Ta 0.33 -1.84 6.15; N 4.65 0.29 4.46; Cu -0.22 3.09 -5.69; N 3.65 -2.84 4.76; Cu 3.59 0.90 -5.65; Cu 1.04 -3.52 -5.73; Cu -1.47 -3.50 -5.66; Ta -0.80 3.39 5.94; Cu 2.33 3.09 -5.72; Ta 3.45 -0.97 5.91; Cu -4.03 0.90 -5.68; Cu -2.78 3.09 -5.67; Ta -2.71 -2.57 5.96; Ta 6.75 -1.91 0.78; N -0.03 -0.03 7.25; Cu 6.18 -2.04 -3.55; N -6.86 1.87 2.18; Cu 4.83 -1.30 -5.59; Ta -4.70 -0.45 5.96; Ta -3.87 2.54 6.13; Cu -6.49 2.31 -3.56; N -2.08 2.08 7.25; N 2.14 -2.21 7.22; Cu 1.03 -0.57 -7.77; N 2.84 0.62 7.35; Cu -1.52 -0.56 -7.74; Cu -0.25 1.64 -7.74; N 0.72 2.76 7.41; N -1.00 -3.10 7.28; N -3.01 -0.88 7.37; Cu 2.30 1.63 -7.75; Cu -0.25 -2.76 -7.79; Cu -2.79 1.64 -7.75; N 6.82 -1.91 4.54; Cu 3.56 -0.55 -7.71; Cu 2.28 -2.75 -7.78; Cu 1.02 3.83 -7.74; Cu -4.04 -0.56 -7.71; Ta -1.26 -1.34 8.59; Ta 1.62 -0.65 8.62; Ta -0.54 1.53 8.74; N -5.18 1.26 7.27; N 4.97 -1.64 7.36; Ta 0.80 -3.51 8.49; Ta -3.45 0.86 8.58; Ta 2.46 2.36 8.64; Ta -6.91 1.74 5.97; Cu 4.80 -2.73 -7.71; Cu -5.30 1.63 -7.80; Ta 4.56 0.11 8.52; Cu -0.29 0.18 -9.76; Ta 3.67 -2.85 8.62; Cu 6.07 -0.55 -7.69; Cu 2.28 0.19 -9.79; Cu 1.02 2.39 -9.77; Cu 0.99 -2.00 -9.87; Cu -1.56 -2.01 -9.81; Cu -1.55 2.41 -9.75; Cu -2.82 0.19 -9.78; Cu 3.52 -1.97 -9.81; Cu 0.39 -0.63 10.84; Cu 4.79 0.20 -9.78; Cu -4.06 2.39 -9.88; Cu -2.02 -0.28 10.84; Ta 6.68 -2.04 8.63; Cu -0.54 -2.90 10.71; Cu 1.95 1.22 10.87; Cu -5.30 0.19 -9.83; Cu 1.96 -2.62 10.73; Cu 3.40 -0.71 10.76; Cu -0.47 1.65 11.21; Cu -2.87 1.98 10.82; Cu -2.92 -2.61 10.74; Cu 1.06 3.52 10.86; Cu -4.43 -0.58 10.73; Cu 6.05 -1.96 -9.76; Cu 0.96 0.90 -11.74; Cu -1.60 0.97 -11.74; Cu -0.40 -1.28 -11.86; Cu -5.37 1.62 10.72; Cu -6.59 2.38 -9.87; Cu -0.26 3.18 -11.72; Cu 2.18 -1.21 -11.94; Cu 4.96 -2.64 10.85; Cu -2.86 -1.23 -11.88; Cu 3.52 0.91 -11.88; Cu 2.31 3.06 -11.87; Cu 0.96 -3.44 -11.96; Cu -1.57 -3.47 -11.94; Cu -2.80 3.24 -11.88; Cu -4.04 0.97 -11.96; Cu 4.78 -1.21 -11.87"}, "run_times": ["relaxations with the learned potential PET-MAD, which propose the guest's sites, 4 runs (108 to 154 atoms): 124 to 305 s each on 16 vCPUs (AMD EPYC, Intel Xeon).", "r²SCAN relaxation, 5 runs (108 to 109 atoms): 110 to 409 s each on 8 vCPUs (AMD EPYC).", "r²SCAN single point, with a search for lower electronic states, in the DFT code, 12 runs (108 to 155 atoms): 37 to 125 s each on one H100.", "r²SCAN single point, with a search for lower electronic states, in the DFT code (109 atoms): 39 s on one H200.", "PBEsol stresses of the perfect crystal, for its lattice, in the DFT code (1 atoms): 4 s on 16 vCPUs (AMD EPYC).", "PBEsol single point, with a search for lower electronic states, in the DFT code, 7 runs (108 to 155 atoms): 25 to 53 s each on one H100.", "RPBE stresses of the perfect crystal, for its lattice, in the DFT code (1 atoms): 5 s on 16 vCPUs (AMD EPYC).", "RPBE single point, with a search for lower electronic states, in the DFT code, 7 runs (108 to 155 atoms): 25 to 75 s each on one H100.", "r²SCAN relaxation, 8 runs (154 to 155 atoms): 381 to 1,294 s each on 16 vCPUs (AMD EPYC, Intel Xeon, Intel Xeon 6975P-C).", "r²SCAN relaxation, 14 runs (154 to 155 atoms): 22 to 66 s each on one H100.", "r²SCAN single point, with a search for lower electronic states, in the DFT code (154 atoms): 1,602 s on 16 vCPUs (Intel Xeon)."]}